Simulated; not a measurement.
{"formula": "MnTe2", "space_group": "Pa-3", "property": "relaxed structure and ground state", "method": {"name": "PBE0", "program": "dft", "in_general": "The crystal is relaxed with density functional theory in a plane-wave PAW code, using PBE0, a hybrid functional with a quarter of exact exchange, with spin. DFT starts from a learned potential's guess (PET-MAD or PET-OMat) where that lies near the starting structure, and from the starting structure too where the guess goes far. A few collinear magnetic orders are tried wherever a moment survives, and the relaxation keeps the starting symmetry unless such an order lowers it. All this is at 0 K, for perfectly ordered crystals, without zero-point energy, spin–orbit coupling, a Hubbard U or long-range dispersion forces. Here r²SCAN relaxes each crystal first and searches its magnetic orders. PBE0 then relaxes it again on a coarser k-mesh, and its energy is corrected to the usual mesh by the change that r²SCAN shows between the two. In HSE06, where we tested it, that leaves an error of about 2 meV per atom in an insulator, and up to 20 in a metal. Where both functionals give a crystal no moments and a gap of over 0.15 eV, and r²SCAN shows that the coarser mesh displaces its structure, that is corrected in the same way.", "caveats": ["Spin–orbit coupling, which is left out, may narrow this gap. In our tests on 257 tellurides, pooled over methods from PBE and r²SCAN to hybrids and G₀W₀, it took 0.2 eV off the gap in the median, and up to 0.6."]}, "values": {"volume_Å3_per_atom": 28.46, "density_g_per_cm3": 6.03, "formation_energy_eV_per_atom": -0.528, "band_gap_eV": 1.41, "least_direct_gap_eV": 1.56, "magnetic_order": "antiferromagnetic", "net_spin_moment_μB_per_formula_unit": 0.0, "largest_atomic_spin_moment_μB": 4.55}, "structure": {"cell": {"a": 6.99}, "sites": [["Mn", "4a", 0, 0, 0], ["Te", "8c", 0.3866, 0.3866, 0.3866]], "relaxed_in": "PBE0", "starting_structure": "a measured one from the Crystallography Open Database", "before_relaxation": {"space_group": "Pa-3", "cell": {"a": 6.943}, "sites": [["Mn", "4a", 0, 0, 0], ["Te", "8c", 0.386, 0.386, 0.386]]}}, "measured": ["Measured at an unlisted temperature: a = 6.943 Å (Elliott, Journal of the American Chemical Society, 1937; COD 1011352). Cells that old were often given in kX units, and so may be 0.2% too short. The relaxed volume is 2.0% larger. In the measured cell, the relaxed fractional coordinates put every atom within 0.01 Å of its measured place."], "notes_on_the_results": {"notes": ["Relaxed MnTe₂: space group Pa-3, 12 atoms in the primitive cell, 28.46 Å³ per atom, 6.03 g/cm³", "Neighbours: Mn has 6 Te at 2.93 Å [MnTe₆ octahedron, angles 86 to 94°]. Te has 1 Te at 2.75 Å and 3 Mn at 2.93 Å.", "DFT ends in this structure both from the starting structure and from a learned potential's guess. Those two relaxations were in r²SCAN, from whose result PBE0 went on.", "Formation energy: −0.528 eV per atom, from antiferromagnetic δ-Mn (space group Im-3m, not its usual form) and trigonal Te (space group P3_121).", "Magnetism: antiferromagnetic, with no net moment. Spins are opposed in 2/3 of the Mn–Mn pairs at 4.94 Å and in none at 6.99 Å. The spins form alternating (100) layers, 3.5 Å apart. The moments within atomic spheres, whose radii are about 0.4 of each atom's shortest bond and so grow with it, are Mn ±4.55 μB. r²SCAN searched the magnetic orders from seven collinear starts, and its best with opposed spins was then relaxed in PBE0, as were parallel spins. In PBE0 it lies 58 meV per Mn below them. In r²SCAN itself, the best order with opposed spins lies 97 meV per Mn below parallel spins. The parallel state has little or no gap there.", "This order strains the crystal by up to 0.3%, which is averaged out in the structure above.", "r²SCAN had relaxed the crystal to 27.99 Å³ per atom.", "Band gap (PBE0): 1.41 eV, indirect, from X to R. The least direct gap is 1.56 eV, at X. Spin–orbit coupling, which is left out, may narrow this gap. In our tests on 257 tellurides, pooled over methods from PBE and r²SCAN to hybrids and G₀W₀, it took 0.2 eV off the gap in the median, and up to 0.6. On this structure r²SCAN's gap is 0.10 eV, and its least direct gap is 0.26 eV."]}, "run_times": {"this_calculation": ["r²SCAN single point, 8 runs (12 atoms, spin-polarised): from 13 s (3×3×3 k-mesh) to 29 s (108 k-points) on 4 vCPUs, summing to 2.5 min.", "r²SCAN single point, 12 runs (spin-polarised): from 9 s (12 atoms, 5×5×5 k-mesh, light settings) to 28 s (24 atoms, 64 k-points, light settings) on 16 vCPUs, summing to 3.2 min.", "r²SCAN relaxation, 5 runs (12 atoms, spin-polarised): from 7 s (108 k-points, 2 steps) to 32 s (108 k-points, 3 steps) on 16 vCPUs (Intel Xeon), summing to 91 s.", "PBE0 single point, 3 runs (12 atoms, 3×3×3 k-mesh, spin-polarised): 23 to 64 s each on 16 vCPUs, summing to 1.9 min.", "PBEsol+U single point, 4 runs (12 atoms, spin-polarised): from 11 s to 30 s (both of those: 3×3×3 k-mesh) on 4 vCPUs (AMD EPYC), summing to 76 s.", "PBEsol+U search for the lowest filling of the orbitals, 2 runs (12 atoms, spin-polarised, light settings): 11 s (2×2×2 k-mesh) and 24 s (3×3×3 k-mesh) on 4 vCPUs (AMD EPYC).", "PBE0 single point, 2 runs (12 atoms, 3×3×3 k-mesh, spin-polarised): 64 s to 2.1 min each on 16 vCPUs (AMD EPYC).", "PBE0 relaxation, 2 runs (12 atoms, 3×3×3 k-mesh, spin-polarised, 5 steps): 67 s to 2.1 min each on 16 vCPUs (AMD EPYC).", "r²SCAN single point with band energies, 3 runs (12 atoms, 108 k-points, spin-polarised): from 10 s (bands at 27 k-points) to 23 s (bands at 130 k-points) on 16 vCPUs (AMD EPYC), summing to 43 s.", "PBE0 single point with band energies (12 atoms, 3×3×3 k-mesh, bands at 3 k-points, spin-polarised): 47 s on 16 vCPUs (AMD EPYC).", "Together these used 4.2 vCPU-hours."]}}